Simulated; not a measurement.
{"formula": "SrY2O4", "space_group": "Fd-3m", "property": "dielectric response", "method": {"name": "r²SCAN perturbation theory, at 0 K", "program": "dft", "known_error": "In our tests against measurements, in r²SCAN, electronic permittivities of main-group and closed-shell compounds were typically 4% too high (65 crystals), and static ones under 20 were 4% off (85, mostly measured at room temperature)."}, "notes": ["The indices and the reflectance, at normal incidence, hold well below the gap and above the vibrations, and the polarisability is by Clausius and Mossotti's relation.", "Tensors have x along a and y in the plane of a and b, and a Born tensor is that of the atom at its site's listed position, with a row for each direction of the field.", "The listed frequencies are harmonic, at Γ and transverse, with each degenerate set given once. Stability away from Γ wasn't calculated.", "The remaining notes are on the crystal's structure and ground state.", "The gap in r²SCAN is typically 20 to 30% too narrow, by our tests."], "structure": {"origin_choice": 2, "cell": {"a": 9.78}, "sites": [["Sr", "8a", 0.125, 0.125, 0.125], ["Y", "16d", 0.5, 0.5, 0.5], ["O", "32e", 0.2669, 0.2669, 0.2669]], "relaxed_in": "r²SCAN", "starting_structure": "a calculated one from the Open Quantum Materials Database"}, "values": {"static_permittivity": 13.0, "electronic_permittivity": 3.49, "ionic_permittivity": 9.52, "refractive_index": 1.87, "principal_refractive_indices": [1.867, 1.867, 1.867], "birefringence": 0.0, "reflectance_below_the_gap": 0.092, "electronic_polarisability_Å3_per_formula_unit": 12.7, "static_permittivity_tensor": [[13.0, 0, 0], [0, 13.0, 0], [0, 0, 13.0]], "electronic_permittivity_tensor": [[3.49, 0, 0], [0, 3.49, 0], [0, 0, 3.49]], "born_charges_e": [{"site": "Sr", "mean": 2.47}, {"site": "Y", "mean": 3.56, "tensor": [[3.56, 0.61, 0.61], [0.61, 3.56, 0.61], [0.61, 0.61, 3.56]]}, {"site": "O", "mean": -2.4, "tensor": [[-2.4, 0.03, 0.03], [0.03, -2.4, 0.03], [0.03, 0.03, -2.4]]}], "infrared_active_frequencies_cm-1": [136, 247, 290, 411], "permittivity_that_each_adds": [0.28, 4.91, 3.23, 1.1], "other_optical_frequencies_cm-1": [105, 143, 187, 286, 321, 333, 348, 389, 400, 502, 507, 563], "highest_polar_longitudinal_frequency_cm-1": 569}, "measured": ["Measured on SrY2O4 (Pnma): static permittivity 15.4 (polycrystal, microwave measurement at 11 GHz)."], "ground_state": {"method": "r²SCAN", "program": "dft", "energy_above_hull_meV_per_atom": 26, "magnetic_order": "none"}, "notes_on_the_results": {"notes": ["Of the 9.52 that the ions add to the mean permittivity, 4.91 comes from the vibration at 247 cm⁻¹ (kinetic energy 63% Y and 27% O), 3.23 from that at 290 cm⁻¹ (57% O and 38% Y) and 1.10 from that at 411 cm⁻¹ (88% O and 10% Y). The lowest vibration that adds 0.1 or more is at 136 cm⁻¹ (57% Sr and 35% Y), and adds 0.28. The polar vibrations' mean frequency, weighted by what each adds and taken over inverse squares, is 260 cm⁻¹.", "The lowest optical vibration's kinetic energy is 91% Y, and the highest one's 100% O.", "The structure's symmetry forbids piezoelectricity.", "The remaining notes are on the crystal's structure and ground state.", "The crystal lies 26 meV per atom above another structure of this formula, a measured one (COD 2002282) in space group Pnma."]}, "run_times": {"this_property": ["r²SCAN DFPT Γ-point phonons, permittivity and Born charges with their ground state (14 atoms, 4×4×4 k-mesh, further k-points of its own for the field's response): 29 s on 16 vCPUs (AMD EPYC)."]}}